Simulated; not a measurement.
{"subject": "A step of wet etching: the Ge–Si bond of Ge(SiH₃)(OH)₂–SiH₃, attacked in water by H₂O₂, as an oxidant, with no further water molecules", "context": "The cluster is a free molecule that stands for one site of SiGe, with no lattice to hold it. The etchant is met in peroxide baths. Clusters and etchants are crossed systematically, so this needn't be a workable etch, and one step's rate isn't a film's etch rate.", "cluster_smiles": "[OH][Ge:1]([OH])([SiH3])[SiH3:2]", "etchant_smiles": "[OH:3][OH:4]", "numbered_atoms": "1 is the centre, 2 leaves it, and 3 or an atom like it attacks, and parts from 4. Protons on N, O, S and halogens are free to move, so the names are of the starting forms.", "total_charge": 0, "method": {"search": "A learned potential (OrbMol-v2), with a correction for the solvent that we fitted to DFT, searched at random for the complexes, intermediates and saddles, with protons passing directly or by way of the other molecules. It kept only paths on which the named etchant breaks the named bond, though a water may bind the centre too, and which leave the cluster's other bonds whole. So an attack by another of the molecules, on another bond or on a capping group may be faster. Most of that search ran on a quicker network that we taught to copy the potential, which then refined the lowest. A further search sought only a 1,2-shift, in which the oxidant's O binds one end of the bond, and the other end moves on to it as the oxidant splits. All structures are closed shells, so no path by way of radicals, or of the solid's own electrons and holes, was searched.", "structures_and_vibrations": "B3LYP-D4 in PySCF, in a C-PCM continuum of water with SMD's radii (but at least 2 Å for metals), then converged the lowest candidates, followed each saddle downhill to both its ends by relaxations in short steps, and gave the vibrations, by differences of its forces. Its basis is def2-SVP on H to F, and def2-TZVP on heavier atoms without the main groups' f functions, with diffuse functions on N, chalcogens and halogens. Every structure, vibration and energy here is from DFT or beyond. ", "energies": "Final energies are single points by PySCF, in the def2-TZVPD basis with density fitting, in SMD's continuum of water at 25 °C, with SMD18's radii for Br and I and at least 2 Å for each metal. Elements past Kr have def2's scalar-relativistic core potentials, and there is no other relativity, no spin–orbit coupling and no counterpoise correction. The second continuum is C-PCM, with 1.2 times the van der Waals radii (1.32 Å for H, and at least 2.4 Å for metals) and no surface tensions. The values in a vacuum are on the same structures. There most ions with two or more negative charges don't bind their last electrons, which only the basis holds in. CCSD(T) is a composite estimate of its basis limit in a vacuum, with ωB97M-V's solvation energy added: Hartree–Fock in quadruple zeta, MP2's correlation extrapolated from triple and quadruple zeta (both by PySCF), and Psi4's DLPNO-CCSD(T) less its local MP2 in triple zeta, with its normal cut-offs, but for a tight one on pairs and looser ones on triples. The bases are jun-cc-pV(n+d)Z for H, B to F and Al to Cl, cc-pwCVnZ for the d block, and aug-cc-pwCVnZ less its highest diffuse shell for the heavier p block, with core potentials from Cu on. The d block's outer cores and the heavier p block's d shells are correlated, and other cores are frozen. On 14 small reactions of ours, the local approximation was 0.014 eV (0.6% of their mean size) from canonical CCSD(T) on average, and at most 0.04 eV (3%), and bound every complex a little too weakly.", "charges_and_bond_orders": "Charges, Wiberg's bond orders (both in intrinsic atomic orbitals) and frontier levels are ωB97M-V's in SMD. Atoms are numbered by their lines in that point's own structure, and angles are in degrees.", "free_energies": "A free energy adds to each method's energy the zero-point and thermal terms of a rigid rotor and harmonic oscillator, with Grimme's free-rotor entropy for soft modes, at 1 mol/L. Each state is the lowest arrangement that was found for it, with no symmetry number or entropy of conformers, so values are for one bond. Changes of conformer and of hydrogen bonds, the moves of protons away from an intermediate's centre or within the reactants' and products' complexes, and a metal's uptake of water are all taken to be fast.", "barriers_and_rates": "The barrier is the largest rise in free energy along the path, from the separate reactants, their complex, or any intermediate that is reached before that rise's top. B3LYP-D4, with estimated thermal terms, judges which minima off the path are so reached. But where such a minimum seemed deep enough to raise the barrier, and its way in lay within about 30 kJ/mol of that top, ωB97M-V at 25 °C settles it for all methods. Every method's barrier is along the path that is lowest by ωB97M-V, which needn't be its own lowest. Rates are Eyring's, with no tunnelling or recrossing. The continuum is that of pure water at 25 °C at every temperature, which is a rough stand-in for a hot or concentrated bath, and its own entropy is counted in the energy. Bringing molecules together costs a gas's entropy here, so a barrier from the separate reactants probably grows too fast with temperature, by roughly 15 kJ/mol in 100 K, and these rates give no reliable activation energy."}, "known_errors": "These calculations missed their check against measurements, in every method. On 31 measured rates of molecules in water, ωB97M-V's barriers are 13 kJ/mol (17%) off on average, which is over a hundredfold in rate. It orders 49 of 53 clearly different pairs of molecules' rates rightly, but its differences are about as far off as the measured ones are large. Against 19 etch rates of Si, Ge and their compounds, each taken as one site's barrier, it's 27 kJ/mol (30%) off, and orders only 16 of 21 clear pairs rightly, so it doesn't predict selectivities. Its 22 activation energies are 30 kJ/mol (51%) too low on average. No molecule tested an oxidation, fluoride's attack on Si, or any bond of Si or Ge but Si–O, and nothing tested HfO₂, ZrO₂, a low-k film or any III–V compound but AlN. For bonds of Ge, ωB97M-V rightly makes SiGe slower than Si in TMAH, but with a barrier 40 kJ/mol (46%) too high. That of Ge in H₂O₂ is 57 (83%) too high, which wrongly makes it slower than Si there, though it really etches far faster. In our oxidations by peroxides, ωB97M-V is on average 14 kJ/mol (about 12% of the barrier) above CCSD(T) at 100 highest saddles whose O–O is over 1.7 Å, by up to 49, but on average level with it at 292 shorter ones. So a barrier with a long O–O is probably too high, and its choice between two mechanisms with unlike O–O lengths is unreliable. The products' complex is the lowest oxidised form that was found, which may lie further steps beyond the last saddle. In our own tests, three new searches in place of the one, with an earlier and less thorough way of following them up, moved 102 barriers by 4 kJ/mol (6%) on average, 13 of them by over 10, and by at most 26. Converging and vibrating the structures again in a triple-zeta basis on every atom moved 21 smaller cases' barriers by 1.2 kJ/mol (1.4%) on average, and by at most 4. The forces leave out the grid's response. Adding it, on a finer grid, moved 34 structures' free energies by 0.3 kJ/mol on average (0.4% of a typical barrier), and by at most 3.", "separate_reactants": {"about": "The zero of every level is the cluster alone at 1 mol/L, and the etchant together with its waters at 1 mol/L, each in the continuum.", "cluster": {"centre": "Ge2", "centre's_charge": 0.85, "centre's_neighbours": [{"atoms": "Ge2–Si5", "group": "SiH₃, which leaves", "length_ang": 2.409, "bond_order": 0.93, "charge": 0.41}, {"atoms": "Ge2–O1", "group": "OH", "length_ang": 1.83, "bond_order": 0.74, "charge": -0.89, "hydrogen_bonds_accepted": 0, "angle_from_the_leaving_atom": 109}, {"atoms": "Ge2–O3", "group": "OH", "length_ang": 1.83, "bond_order": 0.74, "charge": -0.89, "hydrogen_bonds_accepted": 0, "angle_from_the_leaving_atom": 110}, {"atoms": "Ge2–Si4", "group": "SiH₃", "length_ang": 2.398, "bond_order": 0.96, "charge": 0.44, "angle_from_the_leaving_atom": 123}], "highest_filled_eV": -9.511, "lowest_empty_eV": 0.824}, "etchant_with_its_waters": {"molecules": "H₂O₂", "highest_filled_eV": -11.166}}, "mechanism": "oxidation in several steps", "lowest_path_found": [{"point": "the reactants' complex", "molecules": "GeSi₂H₈O₂ + H₂O₂", "free_energy_at_25_C_kJ_per_mol": {"ωB97M-V": 21.4, "PBE0-D3(BJ)": 18.7, "r²SCAN-D4": 16.6, "LC-ωPBE-D3(BJ)": 24.4, "CCSD(T)": 21.1, "ωB97M-V in C-PCM": 20.6}, "energy_without_thermal_terms_by_ωB97M-V_kJ_per_mol": -27.0, "centre": "Ge2", "centre's_charge": 0.85, "centre's_neighbours": [{"atoms": "Ge2–Si5", "group": "SiH₃, which leaves", "length_ang": 2.405, "bond_order": 0.94, "charge": 0.43}, {"atoms": "Ge2–O1", "group": "OH", "length_ang": 1.846, "bond_order": 0.69, "charge": -0.84, "hydrogen_bonds_accepted": 1, "angle_from_the_leaving_atom": 109}, {"atoms": "Ge2–O3", "group": "OH", "length_ang": 1.833, "bond_order": 0.75, "charge": -0.83, "hydrogen_bonds_accepted": 1, "angle_from_the_leaving_atom": 104}, {"atoms": "Ge2–Si4", "group": "SiH₃", "length_ang": 2.408, "bond_order": 0.94, "charge": 0.43, "angle_from_the_leaving_atom": 125}]}, {"point": "saddle 1", "what": "Between the two ends of its descents, Ge2–O6 forms and H16 moves from O6 to O1.", "unstable_mode_per_cm": "185i", "that_mode_mostly_changes": ["O6–H16"], "free_energy_at_25_C_kJ_per_mol": {"ωB97M-V": 110.2, "PBE0-D3(BJ)": 111.4, "r²SCAN-D4": 101.2, "LC-ωPBE-D3(BJ)": 118.5, "CCSD(T)": 121.4, "ωB97M-V in C-PCM": 111.5}, "energy_without_thermal_terms_by_ωB97M-V_kJ_per_mol": 61.9, "centre": "Ge2", "centre's_charge": 0.82, "centre's_neighbours": [{"atoms": "Ge2–Si5", "group": "SiH₃, which leaves", "length_ang": 2.406, "bond_order": 0.93, "charge": 0.45}, {"atoms": "Ge2–O1", "group": "OH₂", "length_ang": 2.008, "bond_order": 0.47, "charge": -0.68, "hydrogen_bonds_accepted": 0, "angle_from_the_leaving_atom": 107}, {"atoms": "Ge2–O3", "group": "OH", "length_ang": 1.853, "bond_order": 0.71, "charge": -0.9, "hydrogen_bonds_accepted": 0, "angle_from_the_leaving_atom": 106}, {"atoms": "Ge2–Si4", "group": "SiH₃", "length_ang": 2.393, "bond_order": 0.94, "charge": 0.46, "angle_from_the_leaving_atom": 131}, {"atoms": "Ge2–O6", "group": "O(O)", "length_ang": 2.341, "bond_order": 0.25, "charge": -0.59, "hydrogen_bonds_accepted": 1, "angle_from_the_leaving_atom": 89}], "other_changing_bonds": [{"atoms": "O1–H16", "length_ang": 1.039, "bond_order": 0.62}, {"atoms": "O6–H16", "length_ang": 1.528, "bond_order": 0.19}]}, {"point": "intermediate 1", "what": "an adduct", "molecules": "GeSi₂H₁₀O₄", "free_energy_at_25_C_kJ_per_mol": {"ωB97M-V": 89.3, "PBE0-D3(BJ)": 91.5, "r²SCAN-D4": 79.2, "LC-ωPBE-D3(BJ)": 100.1, "CCSD(T)": 100.1, "ωB97M-V in C-PCM": 89.7}, "energy_without_thermal_terms_by_ωB97M-V_kJ_per_mol": 39.7, "centre": "Ge2", "centre's_charge": 0.84, "centre's_neighbours": [{"atoms": "Ge2–Si5", "group": "SiH₃, which leaves", "length_ang": 2.4, "bond_order": 0.94, "charge": 0.42}, {"atoms": "Ge2–O1", "group": "OH₂", "length_ang": 2.087, "bond_order": 0.39, "charge": -0.66, "hydrogen_bonds_accepted": 0, "angle_from_the_leaving_atom": 108}, {"atoms": "Ge2–O3", "group": "OH", "length_ang": 1.893, "bond_order": 0.64, "charge": -0.92, "hydrogen_bonds_accepted": 0, "angle_from_the_leaving_atom": 96}, {"atoms": "Ge2–Si4", "group": "SiH₃", "length_ang": 2.415, "bond_order": 0.91, "charge": 0.41, "angle_from_the_leaving_atom": 129}, {"atoms": "Ge2–O6", "group": "O(O)", "length_ang": 2.004, "bond_order": 0.5, "charge": -0.56, "hydrogen_bonds_accepted": 0, "angle_from_the_leaving_atom": 100}]}, {"point": "saddle 2", "what": "Between the two ends of its descents, Si5–O6 forms and Ge2–O6 breaks.", "unstable_mode_per_cm": "99i", "that_mode_mostly_changes": ["Si5–O6"], "free_energy_at_25_C_kJ_per_mol": {"ωB97M-V": 109.0, "PBE0-D3(BJ)": 111.2, "r²SCAN-D4": 102.2, "LC-ωPBE-D3(BJ)": 119.7, "CCSD(T)": 118.8, "ωB97M-V in C-PCM": 112.8}, "energy_without_thermal_terms_by_ωB97M-V_kJ_per_mol": 56.1, "centre": "Ge2", "centre's_charge": 0.8, "centre's_neighbours": [{"atoms": "Ge2–Si5", "group": "SiH₃(O), which leaves", "length_ang": 2.382, "bond_order": 0.92, "charge": 0.53}, {"atoms": "Ge2–O1", "group": "OH", "length_ang": 1.82, "bond_order": 0.78, "charge": -0.87, "hydrogen_bonds_accepted": 0, "angle_from_the_leaving_atom": 115}, {"atoms": "Ge2–O3", "group": "OH₂", "length_ang": 1.996, "bond_order": 0.48, "charge": -0.68, "hydrogen_bonds_accepted": 0, "angle_from_the_leaving_atom": 102}, {"atoms": "Ge2–Si4", "group": "SiH₃", "length_ang": 2.405, "bond_order": 0.94, "charge": 0.45, "angle_from_the_leaving_atom": 124}, {"atoms": "Ge2–O6", "group": "O(O)(Si)", "length_ang": 2.684, "bond_order": 0.12, "charge": -0.63, "hydrogen_bonds_accepted": 0, "angle_from_the_leaving_atom": 53}], "other_changing_bonds": [{"atoms": "Si5–O6", "length_ang": 2.286, "bond_order": 0.17}]}, {"point": "intermediate 2", "what": "an intermediate with the bond whole", "molecules": "GeSi₂H₁₀O₄", "free_energy_at_25_C_kJ_per_mol": {"ωB97M-V": 93.7, "PBE0-D3(BJ)": 94.0, "r²SCAN-D4": 85.8, "LC-ωPBE-D3(BJ)": 106.8, "CCSD(T)": 100.9, "ωB97M-V in C-PCM": 96.0}, "energy_without_thermal_terms_by_ωB97M-V_kJ_per_mol": 41.4, "centre": "Ge2", "centre's_charge": 0.74, "centre's_neighbours": [{"atoms": "Ge2–Si5", "group": "SiH₃(O), which leaves", "length_ang": 2.445, "bond_order": 0.83, "charge": 0.64}, {"atoms": "Ge2–O1", "group": "OH₂", "length_ang": 2.026, "bond_order": 0.46, "charge": -0.67, "hydrogen_bonds_accepted": 0, "angle_from_the_leaving_atom": 104}, {"atoms": "Ge2–O3", "group": "OH", "length_ang": 1.818, "bond_order": 0.81, "charge": -0.86, "hydrogen_bonds_accepted": 0, "angle_from_the_leaving_atom": 115}, {"atoms": "Ge2–Si4", "group": "SiH₃", "length_ang": 2.414, "bond_order": 0.96, "charge": 0.45, "angle_from_the_leaving_atom": 132}]}, {"point": "saddle 3", "what": "Between the two ends of its descents, Ge2–Si5 breaks.", "unstable_mode_per_cm": "152i", "that_mode_mostly_changes": ["Ge2–Si5", "Si5–O6"], "free_energy_at_25_C_kJ_per_mol": {"ωB97M-V": 102.2, "PBE0-D3(BJ)": 103.8, "r²SCAN-D4": 93.3, "LC-ωPBE-D3(BJ)": 121.8, "CCSD(T)": 107.0, "ωB97M-V in C-PCM": 102.1}, "energy_without_thermal_terms_by_ωB97M-V_kJ_per_mol": 55.0, "centre": "Ge2", "centre's_charge": 0.69, "centre's_neighbours": [{"atoms": "Ge2–Si5", "group": "SiH₃(O), which leaves", "length_ang": 2.556, "bond_order": 0.68, "charge": 0.71}, {"atoms": "Ge2–O1", "group": "OH₂", "length_ang": 2.081, "bond_order": 0.42, "charge": -0.67, "hydrogen_bonds_accepted": 0, "angle_from_the_leaving_atom": 103}, {"atoms": "Ge2–O3", "group": "OH", "length_ang": 1.825, "bond_order": 0.81, "charge": -0.86, "hydrogen_bonds_accepted": 0, "angle_from_the_leaving_atom": 116}, {"atoms": "Ge2–Si4", "group": "SiH₃", "length_ang": 2.427, "bond_order": 0.95, "charge": 0.44, "angle_from_the_leaving_atom": 134}], "other_changing_bonds": [{"atoms": "Si5–O6", "length_ang": 1.825, "bond_order": 0.46}]}, {"point": "intermediate 3", "what": "an intermediate with the bond broken and nothing in its place", "molecules": "GeSiH₆O₂ + SiH₄O₂", "free_energy_at_25_C_kJ_per_mol": {"ωB97M-V": 31.3, "PBE0-D3(BJ)": 47.4, "r²SCAN-D4": 40.2, "LC-ωPBE-D3(BJ)": 67.4, "CCSD(T)": 33.1, "ωB97M-V in C-PCM": 27.5}, "energy_without_thermal_terms_by_ωB97M-V_kJ_per_mol": -21.7, "centre": "Ge2", "centre's_charge": 0.43, "centre's_neighbours": [{"atoms": "Ge2–Si5", "group": "SiH₃(O), which leaves", "length_ang": 5.171, "bond_order": 0, "charge": 1.02}, {"atoms": "Ge2–O1", "group": "OH₂", "length_ang": 2.159, "bond_order": 0.4, "charge": -0.68, "hydrogen_bonds_accepted": 0, "angle_from_the_leaving_atom": 49}, {"atoms": "Ge2–O3", "group": "OH", "length_ang": 1.914, "bond_order": 0.71, "charge": -0.83, "hydrogen_bonds_accepted": 1, "angle_from_the_leaving_atom": 58}, {"atoms": "Ge2–Si4", "group": "SiH₃", "length_ang": 2.495, "bond_order": 0.98, "charge": 0.33, "angle_from_the_leaving_atom": 60}]}, {"point": "saddle 4", "what": "Between the two ends of its descents, Ge2–O7 forms, O6–O7 breaks and H16 moves from O7 to O6.", "unstable_mode_per_cm": "489i", "that_mode_mostly_changes": ["O6–O7", "Ge2–O7"], "free_energy_at_25_C_kJ_per_mol": {"ωB97M-V": 82.9, "PBE0-D3(BJ)": 88.0, "r²SCAN-D4": 55.1, "LC-ωPBE-D3(BJ)": 129.6, "CCSD(T)": 74.7, "ωB97M-V in C-PCM": 79.1}, "energy_without_thermal_terms_by_ωB97M-V_kJ_per_mol": 44.7, "centre": "Ge2", "centre's_charge": 0.46, "centre's_neighbours": [{"atoms": "Ge2–Si5", "group": "SiH₃(O), which leaves", "length_ang": 4.371, "bond_order": 0, "charge": 1.03}, {"atoms": "Ge2–O1", "group": "OH₂", "length_ang": 2.539, "bond_order": 0.18, "charge": -0.73, "hydrogen_bonds_accepted": 0, "angle_from_the_leaving_atom": 155}, {"atoms": "Ge2–O3", "group": "OH", "length_ang": 1.867, "bond_order": 0.77, "charge": -0.9, "hydrogen_bonds_accepted": 0, "angle_from_the_leaving_atom": 108}, {"atoms": "Ge2–Si4", "group": "SiH₃", "length_ang": 2.48, "bond_order": 0.97, "charge": 0.34, "angle_from_the_leaving_atom": 72}, {"atoms": "Ge2–O7", "group": "OH(O)", "length_ang": 2.158, "bond_order": 0.39, "charge": -0.38, "hydrogen_bonds_accepted": 0, "angle_from_the_leaving_atom": 25}], "other_changing_bonds": [{"atoms": "O6–O7", "length_ang": 1.616, "bond_order": 0.83}, {"atoms": "O6–H16", "length_ang": 2.009, "bond_order": 0}]}, {"point": "the products' complex", "molecules": "GeSi₂H₈O₃ + H₂O", "free_energy_at_25_C_kJ_per_mol": {"ωB97M-V": -448.3, "PBE0-D3(BJ)": -429.1, "r²SCAN-D4": -443.2, "LC-ωPBE-D3(BJ)": -440.4, "CCSD(T)": -456.2, "ωB97M-V in C-PCM": -449.2}, "energy_without_thermal_terms_by_ωB97M-V_kJ_per_mol": -491.3, "centre": "Ge2", "centre's_charge": 1.33, "centre's_neighbours": [{"atoms": "Ge2–Si5", "group": "SiH₃(O), which leaves", "length_ang": 3.194, "bond_order": 0, "charge": 1.03}, {"atoms": "Ge2–O1", "group": "OH", "length_ang": 1.787, "bond_order": 0.78, "charge": -0.89, "hydrogen_bonds_accepted": 0}, {"atoms": "Ge2–O3", "group": "OH", "length_ang": 1.798, "bond_order": 0.76, "charge": -0.88, "hydrogen_bonds_accepted": 0}, {"atoms": "Ge2–Si4", "group": "SiH₃", "length_ang": 2.393, "bond_order": 0.9, "charge": 0.43}, {"atoms": "Ge2–O7", "group": "O(Si)", "length_ang": 1.807, "bond_order": 0.69, "charge": -0.99, "hydrogen_bonds_accepted": 0}]}], "barrier": {"at_25_C_kJ_per_mol": {"ωB97M-V": 110.2, "PBE0-D3(BJ)": 111.4, "r²SCAN-D4": 102.2, "LC-ωPBE-D3(BJ)": 129.6, "CCSD(T)": 121.4, "ωB97M-V in C-PCM": 112.8}, "range_over_the_methods_kJ_per_mol": 27.4, "that_range_as_percent_of_ωB97M-V's_barrier": 25, "by_ωB97M-V_it_runs": "from the separate reactants to saddle 1", "its_parts_by_ωB97M-V_kJ_per_mol": {"energy_in_a_vacuum": 52.2, "the_continuum": 9.8, "zero_point_energy": 4.5, "thermal_enthalpy": -2.1, "minus_T_times_entropy": 45.8}, "the_same_rise_by_the_structures'_B3LYP-D4_kJ_per_mol": 102.4}, "rates": [{"celsius": 25, "barrier_by_ωB97M-V_kJ_per_mol": 110.2, "log10_of_the_rate_per_second_with_1_mol_per_L_of_etchant": {"ωB97M-V": -6.5, "PBE0-D3(BJ)": -6.7, "r²SCAN-D4": -5.1, "LC-ωPBE-D3(BJ)": -9.9, "CCSD(T)": -8.5, "ωB97M-V in C-PCM": -7.0}, "log10_of_the_dilute_rate_constant_from_the_separate_reactants_by_ωB97M-V_L_per_mol_s": -6.5}, {"celsius": 80, "barrier_by_ωB97M-V_kJ_per_mol": 118.6, "log10_of_the_rate_per_second_with_1_mol_per_L_of_etchant": {"ωB97M-V": -4.7, "PBE0-D3(BJ)": -4.9, "r²SCAN-D4": -3.6, "LC-ωPBE-D3(BJ)": -7.3, "CCSD(T)": -6.3, "ωB97M-V in C-PCM": -5.1}}], "another_path": {"mechanism": "oxidation in several steps", "points": ["the reactants' complex", {"point": "saddle 5", "what": "Between the two ends of its descents, Si5–O7 forms.", "unstable_mode_per_cm": "80i", "that_mode_mostly_changes": ["Si5–O7"], "free_energy_at_25_C_kJ_per_mol": {"ωB97M-V": 118.7, "PBE0-D3(BJ)": 119.7, "r²SCAN-D4": 110.7, "LC-ωPBE-D3(BJ)": 128.7, "CCSD(T)": 127.8, "ωB97M-V in C-PCM": 123.9}, "energy_without_thermal_terms_by_ωB97M-V_kJ_per_mol": 63.2, "centre": "Ge2", "centre's_charge": 0.8, "centre's_neighbours": [{"atoms": "Ge2–Si5", "group": "SiH₃, which leaves", "length_ang": 2.401, "bond_order": 0.93, "charge": 0.51}, {"atoms": "Ge2–O1", "group": "OH₂", "length_ang": 1.981, "bond_order": 0.51, "charge": -0.68, "hydrogen_bonds_accepted": 0, "angle_from_the_leaving_atom": 97}, {"atoms": "Ge2–O3", "group": "OH", "length_ang": 1.807, "bond_order": 0.82, "charge": -0.89, "hydrogen_bonds_accepted": 0, "angle_from_the_leaving_atom": 109}, {"atoms": "Ge2–Si4", "group": "SiH₃", "length_ang": 2.41, "bond_order": 0.94, "charge": 0.47, "angle_from_the_leaving_atom": 133}], "other_changing_bonds": [{"atoms": "Si5–O7", "length_ang": 2.495, "bond_order": 0.12}]}, "intermediate 2", "saddle 3", "intermediate 3", "saddle 4", "the products' complex"], "barrier_at_25_C_kJ_per_mol": {"ωB97M-V": 118.7, "PBE0-D3(BJ)": 119.7, "r²SCAN-D4": 110.7, "LC-ωPBE-D3(BJ)": 129.6, "CCSD(T)": 127.8, "ωB97M-V in C-PCM": 123.9}}, "net_reaction": {"about": "That bond's reaction with the neutral reagent, between separate molecules in the continuum with no explicit water, each at 1 mol/L but for water, which is pure. The path's own products may differ from these, as by taking up water. Against eight measured equilibria, ωB97M-V's net reactions are 28 kJ/mol (109%) too favourable for the four in which HF replaces a borate's OH, and 6 (47%) off on average for the rest.", "smiles": "OO + [OH][Ge]([OH])([SiH3])[SiH3] >> O + [OH][Ge]([OH])([SiH3])[O][SiH3]", "free_energy_at_25_C_kJ_per_mol": {"ωB97M-V": -456.6, "PBE0-D3(BJ)": -434.8, "r²SCAN-D4": -448.8, "LC-ωPBE-D3(BJ)": -449.6, "CCSD(T)": -465.3, "ωB97M-V in C-PCM": -457.1}, "energy_without_thermal_terms_by_ωB97M-V_kJ_per_mol": -472.5}, "other_saddles_or_held_points": {"about": "These are the structures' own B3LYP-D4 energies, with no thermal terms, above the reactants' complex. None is on the paths above.", "list": [{"between": ["intermediate 3", "a side reaction's product"], "is_a_saddle": true, "energy_kJ_per_mol": 50.3, "changing_bonds_ang": ["Ge–O 2.52", "Ge–O 2.16", "O–O 1.62"]}, {"between": ["intermediate 2", "a side reaction's product"], "is_a_saddle": true, "energy_kJ_per_mol": 88.3, "changing_bonds_ang": ["O–Ge 2.00", "Ge–O 2.67", "Si–O 2.30"]}, {"between": ["intermediate 3", "an adduct"], "is_a_saddle": true, "energy_kJ_per_mol": 97.6, "changing_bonds_ang": ["Ge–Si 2.40", "Ge–O 2.10", "Si–O 2.56"]}, {"between": ["the reactants' complex", "an adduct"], "is_a_saddle": true, "energy_kJ_per_mol": 101.0, "changing_bonds_ang": ["Ge–O 2.53", "O–H 1.19", "O–H 1.24"]}, {"between": ["the reactants' complex", "the products' complex"], "is_a_saddle": true, "energy_kJ_per_mol": 122.1, "changing_bonds_ang": ["Ge–Si 2.58", "Ge–O 2.65", "Si–O 1.96", "O–O 1.74", "O–H 2.04"]}, {"between": ["the products' complex", "intermediate 1"], "is_a_saddle": true, "energy_kJ_per_mol": 144.7, "changing_bonds_ang": ["Ge–Si 2.46", "Ge–O 2.11", "Si–O 2.58", "O–O 1.57"]}, {"between": ["the reactants' complex", "the products' complex"], "is_a_saddle": true, "energy_kJ_per_mol": 144.8, "changing_bonds_ang": ["Ge–Si 2.46", "Ge–O 2.13", "Si–O 2.54", "O–O 1.58"]}]}, "starts_in_the_search": 46277, "series": ["Ge–SiH₃, with OH or SiH₃ on the centre, in which what changes is the number of SiH₃ groups on the centre", "Ge(SiH₃)–SiH₃, with H or OH on the centre, in which what changes is the number of OH groups on the centre", "Ge(SiH₃)–SiH₃, with OH or F on the centre, in which what changes is the number of F groups on the centre", "M(OH)₂ with two M′H₃ groups, one of which leaves, in which what changes is the elements M and M′", "Ge(SiH₃)(OH)₂–SiH₃ with each etchant"], "structures_ang": {"the separate cluster": ["O -0.869 -1.745 0.795", "Ge -0.064 -0.153 0.389", "O 0.074 0.758 1.970", "Si 2.197 -0.765 -0.128", "Si -1.464 1.079 -1.136", "H -1.830 -1.659 0.901", "H -0.764 1.171 2.234", "H 2.761 -1.532 1.010", "H 2.994 0.466 -0.354", "H 2.204 -1.599 -1.355", "H -0.835 2.392 -1.423", "H -1.609 0.303 -2.392", "H -2.795 1.282 -0.510"], "the reactants' complex": ["O 0.813 -0.669 1.223", "Ge 0.011 -0.233 -0.381", "O -1.544 0.494 0.260", "Si -0.452 -2.295 -1.534", "Si 1.174 1.638 -1.348", "O -0.764 1.830 2.496", "O -0.379 0.654 3.243", "H 1.779 -0.749 1.166", "H -2.220 -0.170 0.473", "H -1.147 -2.002 -2.812", "H -1.309 -3.135 -0.662", "H 0.838 -2.977 -1.798", "H 1.112 2.769 -0.391", "H 2.584 1.245 -1.590", "H 0.521 2.006 -2.627", "H -1.198 1.439 1.692", "H 0.181 0.154 2.588"], "saddle 1": ["O -1.020 -0.595 -1.640", "Ge 0.321 0.291 -0.438", "O 1.021 1.298 -1.827", "Si 2.160 -1.164 0.038", "Si -0.875 1.843 0.958", "O -0.845 -1.461 0.587", "O -1.961 -0.962 1.377", "H -0.647 -1.067 -2.407", "H 0.413 1.983 -2.147", "H 1.829 -2.519 -0.467", "H 2.349 -1.202 1.508", "H 3.397 -0.673 -0.618", "H -0.725 1.491 2.388", "H -2.298 1.918 0.557", "H -0.237 3.163 0.717", "H -1.240 -1.264 -0.876", "H -1.644 -1.080 2.288"], "intermediate 1": ["O 0.428 -0.021 -1.988", "Ge 0.105 0.305 0.048", "O -0.056 2.107 -0.508", "Si 1.912 0.588 1.625", "Si -2.234 -0.019 0.476", "O 0.706 -1.607 0.018", "O 0.190 -2.431 -1.068", "H -0.156 0.500 -2.566", "H 0.796 2.530 -0.698", "H 2.091 -0.595 2.502", "H 1.631 1.782 2.462", "H 3.162 0.825 0.857", "H -2.548 -1.469 0.531", "H -3.034 0.625 -0.596", "H -2.570 0.606 1.780", "H 0.245 -0.979 -2.143", "H -0.669 -2.748 -0.733"], "saddle 2": ["O 0.817 0.194 -2.486", "Ge 0.231 -0.215 -0.812", "O 1.224 1.235 0.134", "Si 1.341 -2.121 0.145", "Si -2.040 0.366 -0.391", "O -0.943 0.038 1.588", "O -0.304 1.240 2.126", "H 1.717 -0.123 -2.669", "H 1.268 2.069 -0.369", "H 0.305 -3.125 0.487", "H 2.050 -1.675 1.369", "H 2.306 -2.699 -0.823", "H -2.652 0.504 -1.764", "H -2.224 1.725 0.180", "H -2.805 -0.761 0.194", "H 0.711 1.424 1.011", "H -1.001 1.922 2.080"], "intermediate 2": ["O -0.864 0.730 -1.364", "Ge 0.663 0.131 -0.175", "O 1.550 1.712 -0.042", "Si 1.967 -1.047 -1.830", "Si -0.454 -0.600 1.874", "O -2.056 -0.894 0.927", "O -2.687 0.311 0.399", "H -0.759 1.612 -1.766", "H 1.232 2.252 0.699", "H 2.299 -0.115 -2.936", "H 1.167 -2.187 -2.342", "H 3.210 -1.547 -1.192", "H -1.109 0.521 2.623", "H -0.630 -2.058 2.165", "H 0.915 -0.469 2.572", "H -1.693 0.738 -0.782", "H -2.750 0.911 1.169"], "saddle 3": ["O -1.094 -0.427 1.474", "Ge -0.317 0.742 -0.062", "O -1.896 1.325 -0.769", "Si 0.294 2.675 1.272", "Si 1.000 -0.930 -1.477", "O 0.102 -1.969 -0.275", "O 0.386 -3.399 -0.405", "H -2.058 -0.367 1.608", "H -2.246 0.706 -1.430", "H 0.840 3.731 0.383", "H -0.911 3.185 1.976", "H 1.326 2.274 2.260", "H 1.216 0.271 -2.400", "H 0.753 -1.923 -2.572", "H 2.372 -1.050 -0.905", "H -0.889 -1.324 1.105", "H 1.125 -3.519 0.218"], "intermediate 3": ["O 0.744 -0.364 1.917", "Ge 0.287 1.745 1.879", "O 1.078 1.966 0.151", "Si -1.940 1.161 0.916", "Si -0.077 -1.903 -1.767", "O 0.946 -1.156 -0.640", "O 1.646 -0.086 -1.335", "H 0.825 -0.751 1.004", "H 1.391 0.724 -0.771", "H -1.927 0.104 -0.137", "H -2.878 0.685 1.978", "H -2.586 2.362 0.304", "H -0.768 -2.918 -0.944", "H -1.009 -0.916 -2.347", "H 0.749 -2.523 -2.827", "H 1.933 2.414 0.251", "H 1.586 -0.546 2.367"], "saddle 4": ["O 2.192 -2.469 1.452", "Ge 0.656 -0.476 1.114", "O -0.719 -1.517 1.829", "Si 0.267 -1.255 -1.208", "Si -1.176 2.789 -1.143", "O -1.777 1.877 0.137", "O -0.437 1.371 0.884", "H 3.065 -2.279 1.071", "H -0.804 -1.352 2.781", "H 0.373 -2.741 -1.268", "H -1.081 -0.886 -1.728", "H 1.276 -0.700 -2.154", "H -2.401 3.158 -1.891", "H -0.469 3.992 -0.646", "H -0.265 1.974 -1.977", "H -0.592 1.783 1.757", "H 1.893 -3.269 0.990"], "the products' complex": ["O -0.229 -1.590 0.610", "Ge -1.118 -0.118 0.124", "O -2.526 -0.279 1.230", "Si -1.587 0.209 -2.200", "Si 1.118 1.484 1.748", "O 2.170 -1.674 -0.722", "O -0.154 1.289 0.719", "H 0.632 -1.677 0.130", "H -3.225 0.367 1.041", "H -2.342 1.476 -2.336", "H -2.387 -0.942 -2.677", "H -0.287 0.285 -2.905", "H 0.818 0.921 3.090", "H 1.375 2.939 1.873", "H 2.335 0.817 1.218", "H 2.670 -2.502 -0.640", "H 2.735 -1.006 -0.302"], "saddle 5": ["O 0.408 1.543 0.175", "Ge 0.464 -0.436 0.240", "O 1.241 -0.757 -1.359", "Si 2.089 -0.946 1.945", "Si -1.898 -0.817 0.044", "O -0.974 1.742 -1.901", "O -1.167 0.295 -2.066", "H 1.270 1.995 0.123", "H 0.534 -0.458 -1.985", "H 1.564 -0.476 3.248", "H 3.362 -0.263 1.611", "H 2.268 -2.418 1.956", "H -2.264 -1.538 1.309", "H -2.680 0.439 0.090", "H -2.205 -1.776 -1.040", "H -0.144 1.793 -0.679", "H -1.869 2.077 -1.712"]}, "run_times": ["search by a learned potential (OrbMol-v2) plus a model of solvation, 5 runs (13 to 17 atoms): 35 to 1,538 s each on 16 vCPUs (AMD EPYC).", "convergence of saddles, with the descents to their ends, by B3LYP-D4 in C-PCM water, in PySCF, 27 runs (17 atoms): 53 to 1,865 s each on 8 vCPUs (AMD EPYC, Intel Xeon).", "relaxation of the lowest candidates by B3LYP-D4 in C-PCM water, in PySCF, 8 runs (17 atoms): 34 to 1,068 s each on 8 vCPUs (AMD EPYC, Intel Xeon).", "search by a learned potential (OrbMol-v2) plus a model of solvation, 3 runs (17 atoms): 183 to 278 s each on 32 vCPUs (AMD EPYC).", "vibrations by B3LYP-D4 in C-PCM water, in PySCF, 12 runs (13 to 17 atoms): 110 to 336 s each on 16 vCPUs (AMD EPYC, Intel Xeon).", "def2-TZVPD single points in PySCF, in four functionals in SMD water, and in ωB97M-V also in C-PCM and a vacuum, 18 runs (3 to 17 atoms): 18 to 396 s each on 4 vCPUs (AMD EPYC, Intel Xeon).", "relaxation of the lowest candidates by B3LYP-D4 in C-PCM water, in PySCF, 4 runs (3 to 14 atoms): 17 to 191 s each on 4 vCPUs (AMD EPYC).", "search by a learned potential (OrbMol-v2) plus a model of solvation, 2 runs (3 to 4 atoms): 10 to 60 s each on 4 vCPUs (AMD EPYC).", "vibrations by B3LYP-D4 in C-PCM water, in PySCF, 2 runs (3 to 4 atoms): 7 to 13 s each on 4 vCPUs (AMD EPYC)."]}